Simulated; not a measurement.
{"formula": "AuAl", "space_group": "Pnma", "property": "phonon spectrum", "method": {"name": "harmonic phonons by finite displacements in r²SCAN", "program": "The DFT code for the forces and phonopy 4.13 for the interpolation, with our own scripts for the force constants and sums", "known_error": "In our tests on crystals that r²SCAN makes metals without moments, the entropy at 298 K was typically 2% from the measured one and at worst 13% too low (13 crystals), the highest optical frequency at Γ, without any longitudinal shift, typically 4% and at worst 14% (14), and the zone's boundary wasn't tested."}, "notes": ["The force constants are from frozen waves at 8 distinct wavevectors, on a superlattice that is at least 7 Å across.", "The electrons are smeared by 0.15 eV, which weakens any anomaly that comes from the Fermi surface.", "On a superlattice under 10 Å across the displacements may be off by 5% or more, since it has few of the long waves on which they rest.", "The sums over the modes are given whether or not the crystal survives to each temperature, and leave out anharmonicity, thermal expansion and the electrons' part.", "The k-points can move a metal's low modes far: in our tests a denser mesh raised one by half in one metal, and made a large imaginary one real in another.", "An instability that the Fermi surface causes between the calculated wavevectors could be missed, as could a weak one to a uniform strain.", "The Debye temperature is that of a Debye spectrum with the same mean frequency, and can lie far from the usual one, which rests on the sound waves.", "The dispersion's lines are in the reciprocal axes of the conventional cell, and run from Γ up to the wave that doubles the primitive cell. A point with * is interpolated, which is least sure for the lowest branches, and can make a real mode imaginary. On a superlattice under 10 Å across, a low mode with * can be off by half or more, as one was in our test of HfVGe.", "Wavevectors q are in the reciprocal axes of the conventional cell.", "The values leave out spin–orbit coupling."], "values": {"has_imaginary_modes": false, "highest_frequency_cm-1": 329, "optical_frequencies_at_gamma_cm-1": [44, 65, 67, 69, 73, 77, 84, 110, 123, 202, 209, 212, 215, 236, 239, 250, 268, 281, 282, 308, 329], "frequencies_at_zone_boundary_cm-1": {"q = (1/2, 0, 0)": [42, 42, 47, 47, 67, 67, 74, 74, 81, 81, 118, 118, 214, 214, 218, 218, 236, 236, 253, 253, 292, 292, 306, 306], "q = (0, 1/2, 0)": [46, 46, 62, 62, 73, 73, 80, 80, 90, 90, 95, 95, 213, 213, 215, 215, 263, 263, 281, 281, 281, 281, 286, 286], "q = (0, 0, 1/2)": [47, 47, 54, 54, 68, 68, 80, 80, 90, 90, 98, 98, 212, 212, 213, 213, 238, 238, 259, 259, 283, 283, 312, 312], "q = (0, 1/2, 1/2)": [47, 47, 51, 51, 64, 64, 65, 65, 94, 94, 112, 112, 206, 206, 219, 219, 258, 258, 274, 274, 287, 287, 299, 299], "q = (1/2, 1/2, 0)": [49, 49, 49, 49, 75, 75, 75, 75, 95, 95, 95, 95, 208, 208, 208, 208, 270, 270, 270, 270, 288, 288, 288, 288], "q = (1/2, 1/2, 1/2)": [50, 50, 50, 50, 70, 70, 70, 70, 100, 100, 100, 100, 208, 208, 208, 208, 269, 269, 269, 269, 293, 293, 293, 293], "q = (1/2, 0, 1/2)": [53, 53, 58, 58, 60, 60, 69, 69, 97, 97, 98, 98, 216, 216, 216, 216, 236, 236, 259, 259, 291, 291, 310, 310]}, "dispersion_cm-1": {"(ζ, 0, 0)": {"ζ = 0": [0, 0, 0, 44, 65, 67, 69, 73, 77, 84, 110, 123, 202, 209, 212, 215, 236, 239, 250, 268, 281, 282, 308, 329], "ζ = 1/8*": [13, 14, 27, 44, 64, 67, 69, 73, 77, 85, 110, 123, 203, 210, 214, 215, 236, 238, 249, 265, 281, 285, 308, 326], "ζ = 1/4*": [25, 26, 45, 49, 62, 66, 70, 73, 76, 87, 112, 123, 207, 211, 215, 219, 236, 237, 249, 261, 281, 290, 308, 320], "ζ = 3/8*": [36, 37, 45, 55, 65, 66, 73, 73, 75, 86, 115, 121, 212, 212, 215, 221, 236, 236, 250, 257, 285, 295, 307, 311], "ζ = 1/2": [42, 42, 47, 47, 67, 67, 74, 74, 81, 81, 118, 118, 214, 214, 218, 218, 236, 236, 253, 253, 292, 292, 306, 306]}, "(0, ζ, 0)": {"ζ = 0": [0, 0, 0, 44, 65, 67, 69, 73, 77, 84, 110, 123, 202, 209, 212, 215, 236, 239, 250, 268, 281, 282, 308, 329], "ζ = 1/8*": [23, 27, 38, 47, 64, 64, 69, 70, 78, 89, 109, 120, 197, 211, 212, 220, 245, 245, 252, 266, 280, 281, 305, 323], "ζ = 1/4*": [42, 51, 52, 58, 60, 62, 68, 72, 85, 91, 106, 113, 192, 211, 215, 229, 255, 262, 262, 263, 278, 280, 299, 307], "ζ = 3/8*": [47, 51, 55, 63, 64, 72, 75, 79, 85, 89, 101, 103, 198, 213, 216, 227, 261, 262, 276, 277, 277, 280, 291, 291], "ζ = 1/2": [46, 46, 62, 62, 73, 73, 80, 80, 90, 90, 95, 95, 213, 213, 215, 215, 263, 263, 281, 281, 281, 281, 286, 286]}, "(0, 0, ζ)": {"ζ = 0": [0, 0, 0, 44, 65, 67, 69, 73, 77, 84, 110, 123, 202, 209, 212, 215, 236, 239, 250, 268, 281, 282, 308, 329], "ζ = 1/8*": [12, 17, 28, 46, 67, 68, 70, 73, 77, 84, 108, 122, 203, 210, 212, 215, 236, 239, 251, 267, 278, 287, 305, 328], "ζ = 1/4*": [24, 32, 51, 52, 65, 70, 72, 75, 75, 83, 104, 117, 207, 210, 212, 214, 237, 239, 253, 265, 276, 295, 299, 325], "ζ = 3/8*": [36, 45, 56, 56, 67, 72, 77, 77, 82, 83, 99, 109, 210, 212, 212, 214, 238, 239, 255, 263, 278, 290, 303, 320], "ζ = 1/2": [47, 47, 54, 54, 68, 68, 80, 80, 90, 90, 98, 98, 212, 212, 213, 213, 238, 238, 259, 259, 283, 283, 312, 312]}}, "density_of_states": {"bin_width_cm-1": 20, "percent_of_modes": [0, 2, 14, 18, 9, 7, 0, 0, 0, 1, 13, 4, 6, 10, 12, 3, 0]}, "mean_frequency_cm-1": 163, "mean_frequency_by_element_cm-1": {"Au": 82, "Al": 245}, "debye_temperature_of_the_mean_frequency_K": 314, "widest_gap_cm-1": 69, "branch_groups": [{"branches": 12, "range_cm-1": [0, 123], "kinetic_energy_percent": {"Au": 94}}, {"branches": 12, "range_cm-1": [192, 329], "kinetic_energy_percent": {"Al": 94}}], "zero_point_energy_meV_per_atom": 30.4, "vibrational_free_energy_meV_per_atom": {"50 K": 29, "100 K": 24, "200 K": 1, "298 K": -32, "600 K": -177, "1000 K": -429}, "vibrational_entropy_J_per_K_mol_atoms": {"50 K": 6.2, "100 K": 14.8, "200 K": 28.1, "298 K": 37.1, "600 K": 53.9, "1000 K": 66.5}, "isochoric_heat_capacity_J_per_K_mol_atoms": {"50 K": 9.3, "100 K": 15.9, "200 K": 21.7, "298 K": 23.3, "600 K": 24.5, "1000 K": 24.8}, "isochoric_specific_heat_at_298_K_J_per_g_K": 0.208, "mean_on_site_force_constant_N_per_m": {"Au": 104, "Al": 100}, "rms_displacement_along_one_axis_at_298_K_Å": {"Au": 0.096, "Al": 0.098}, "rms_displacement_along_one_axis_at_0_K_Å": {"Au": 0.035, "Al": 0.054}, "rms_displacement_by_axis_at_298_K_Å": {"Au": {"a": 0.102, "b": 0.102, "c": 0.082}, "Al": {"a": 0.094, "b": 0.1, "c": 0.098}}}, "structure": {"cell": {"a": 6.196, "b": 3.567, "c": 6.246}, "sites": [["Au", "4c", 0.0077, 0.25, 0.1875], ["Al", "4c", 0.1767, 0.25, 0.5737]], "relaxed_in": "r²SCAN", "starting_structure": "a calculated one from the Materials Project"}, "ground_state": {"method": "r²SCAN", "program": "dft", "energy_above_hull_meV_per_atom": 5, "magnetic_order": "none"}, "notes_on_the_results": {"notes": ["The zone's boundary is listed only where a wave doubles the cell. The softest mode there has 94% of its kinetic energy on Au, and moves the atoms mostly along b. Au moves furthest.", "The remaining notes are on the crystal's structure and ground state.", "The crystal's relaxation began in space group P2_1/m with 8 atoms in the primitive cell, and ended within 0.03 Å of the higher symmetry of space group Pnma."]}, "run_times": {"this_property": ["r²SCAN single point (8 atoms, 640 k-points): 25 s on 4 vCPUs (AMD EPYC).", "r²SCAN single point, 32 runs: from 16 s (8 atoms, 640 k-points) to 44 s (16 atoms, 320 k-points) on 16 vCPUs (AMD EPYC), summing to 17 min.", "phonopy, phonon spectrum and thermal properties from given force constants (8 atoms): 1 s on 4 vCPUs (AMD EPYC).", "phonopy, phonon density of states from given force constants (8 atoms): 1 s on 4 vCPUs (AMD EPYC).", "phonopy, phonon dispersion from given force constants (8 atoms): 1 s on 4 vCPUs (AMD EPYC).", "Together these used 4.5 vCPU-hours."]}}